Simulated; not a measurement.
{"formula": "Cu2HgSiSe2S2", "space_group": "C2", "property": "relaxed structure and formation energy", "method": {"name": "r²SCAN", "program": "dft", "known_error": "On compounds other than oxides and halides in our tests, it missed measured formation enthalpies by 0.06 eV per atom and volumes by 1.6% on average. Its competing phases and elements may have used any of our builds. Put on one zero, their energies agreed within 0.13 meV per atom in nine of ten, but about one magnetic run in fifty ended in another state."}, "notes": ["A learned potential took the relaxation's first steps, and DFT finished it. No distortion of lower symmetry was looked for, except any that an order of spins or orbitals brings, so the crystal may be unstable against one.", "The values with spin–orbit coupling rest on a further run, with no atom moved. All the others leave it out.", "The hull is built from a list of measured and predicted phases of these elements, in the same method. Most of those were relaxed by a learned potential and then loosely by DFT, which in a few left the potential's cell as it was.", "In our tests the cohesive energies of 22 transition metals missed by 0.4 eV per atom on average, and a compound carries its elements' errors in proportion.", "The formation energy is relative to fcc Cu, solid Hg, diamond Si, trigonal Se and orthorhombic S₈.", "Our list of phases has no other structure of this formula, so none was compared.", "r²SCAN puts Cu's and Ag's filled d levels too high, so such a compound's gap is typically 0.6 to 1.1 eV too narrow, and can close."], "caution": "Some of these results are doubtful; see the notes after them.", "values": {"formation_energy_eV_per_atom": -0.421, "energy_above_hull_meV_per_atom": 21, "cohesive_energy_eV_per_atom": 3.41, "band_gap_eV": 0.44, "gap_is_direct": true, "least_direct_gap_eV": 0.44, "density_g_per_cm3": 5.77, "volume_Å3_per_atom": 20.79, "magnetic_order": "none", "formation_energy_with_spin_orbit_eV_per_atom": -0.423, "band_gap_with_spin_orbit_eV": 0.44, "least_direct_gap_with_spin_orbit_eV": 0.44, "dimensions_of_bonding": 3, "is_polar": true, "nearest_neighbours_Å": {"Si–S": 2.16, "Cu–S": 2.28, "Si–Se": 2.3, "Hg–S": 2.61}, "neighbours": {"Cu": "2 S at 2.28 Å and 2 Se at 2.44 and 2.45 Å [CuS₂Se₂ tetrahedron, angles 99 to 116°]", "Hg": "2 S at 2.61 Å and 2 Se at 2.66 Å [HgS₂Se₂ tetrahedron, angles 106 to 116°]", "Si": "2 S at 2.16 Å and 2 Se at 2.30 Å [SiS₂Se₂ tetrahedron, angles 102 to 115°]", "Se": "1 Si at 2.30 Å, 2 Cu at 2.44 and 2.45 Å and 1 Hg at 2.66 Å", "S": "1 Si at 2.16 Å, 2 Cu at 2.28 Å and 1 Hg at 2.61 Å"}, "shortest_distances_of_other_pairs_Å": {"Cu–Si": 3.71, "Cu–Cu": 3.74, "Cu–Hg": 3.76, "Hg–Si": 3.91}, "lowest_mixture_of_other_formulas": [{"formula": "Cu5Si2S7", "space_group": "C2", "share_of_atoms": 0.5, "formation_energy_eV_per_atom": -0.55, "structure_is_by_analogy": true}, {"formula": "Cu2HgSiSe4", "space_group": "Pmn2_1", "share_of_atoms": 0.286, "formation_energy_eV_per_atom": -0.353, "structure_is_from": "the Materials Project"}, {"formula": "Hg2SiSe4", "space_group": "I-4", "share_of_atoms": 0.125, "formation_energy_eV_per_atom": -0.377, "structure_is_by_analogy": true}, {"formula": "HgSe", "space_group": "P3_221", "share_of_atoms": 0.071, "formation_energy_eV_per_atom": -0.261, "structure_is_from": "the Materials Project"}, {"formula": "Hg", "share_of_atoms": 0.018}], "energy_above_that_mixture_meV_per_atom": 21}, "structure": {"cell": {"a": 11.9, "b": 5.605, "c": 5.613, "beta": 117.3}, "sites": [["Cu", "4c", 0.2502, 0, 0.2799], ["Hg", "2a", 0, 0.506, 0], ["Si", "2b", 0, 0.0208, 0.5], ["Se", "4c", 0.1362, 0.79, 0.8533], ["S", "4c", 0.1277, 0.2273, 0.4072]], "relaxed_in": "r²SCAN", "before_relaxation": {"source": "a calculated one from the Open Quantum Materials Database", "space_group": "C2", "cell": {"a": 11.964, "b": 5.652, "c": 5.669, "beta": 117.13}, "sites": [["Cu", "4c", 0.2498, 0, 0.2774], ["Hg", "2a", 0, 0.4951, 0], ["Si", "2b", 0, 0.0182, 0.5], ["Se", "4c", 0.1358, 0.788, 0.8551], ["S", "4c", 0.1292, 0.2252, 0.4119]]}}, "notes_on_the_results": {"notes": ["With a gap as narrow as this crystal's, r²SCAN can put the wrong valley lowest, as it does in Ge.", "Through its 2 Se and 2 S, Cu shares corners with 4 Cu (Cu–S/Se–Cu 110 to 119°), 4 Hg and 4 Si. Through its 2 Se and 2 S, Hg shares corners with 8 Cu and 4 Si. Through its 2 Se and 2 S, Si shares corners with 8 Cu and 4 Hg.", "The Cu₅Si₂S₇ in the mixture lies 8 meV per atom below a measured form, which is in space group Cc (COD 2107232).", "The HgSe in the mixture lies 5 meV per atom below its usual form, which is in space group F-43m (COD 9000047).", "No moments survive from a start with parallel spins.", "The band gap is direct, at Γ.", "Spin–orbit coupling changes the gap by at most a third, and on average narrows the direct gaps by under a third of the least one, so the bands are taken not to be inverted by it."]}, "run_times": {"relaxation_and_ground_state": ["The learned potential PET-MAD, first guess at the structure, which DFT may not use (8 atoms): 8 s on 4 vCPUs (AMD EPYC).", "r²SCAN single point, 4 runs (8 atoms): from 10 s (75 k-points) to 22 s (256 k-points) on 4 vCPUs, summing to 61 s.", "r²SCAN relaxation (8 atoms, 120 k-points, 6 steps): 19 s on 4 vCPUs (Intel Xeon 6975P-C).", "r²SCAN single point with band energies, 2 runs (8 atoms, 128 k-points): 16 s (bands at 5 k-points) and 43 s (bands at 224 k-points) on 4 vCPUs (Intel Xeon 6975P-C).", "r²SCAN+SOC single point with band energies (8 atoms, 75 k-points, bands at 11 k-points): 39 s on 4 vCPUs (Intel Xeon 6975P-C).", "r²SCAN+SOC single point with band energies (8 atoms, 75 k-points, with a search for the band edges over many further k-points): 13 s on 16 vCPUs (AMD EPYC).", "Together these used 16 vCPU-minutes."]}}